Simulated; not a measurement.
{"formula": "Al2W3O12", "space_group": "Pbcn", "property": "a first look at the mean thermal expansion and, from orthorhombic up, each axis's", "method": {"name": "quasi-harmonic phonons in a learned potential, starting from the crystal as relaxed in r²SCAN", "program": "the learned potential PET-OMAD", "settings": {"potential": "PET-OMAD"}, "run_in": "PET-OMAD", "by_quantity": ["bulk modulus: PET-OMAD, Reuss's bound at 300 K, on a structure that the potential relaxed and DFT didn't", "Grüneisen parameter: PET-OMAD, quasi-harmonic to first order, on a structure that the potential relaxed and DFT didn't, at 300 K", "heat capacity: PET-OMAD, quasi-harmonic to first order, at constant pressure, on a structure that the potential relaxed and DFT didn't, at 300 K", "linear thermal expansion: PET-OMAD, quasi-harmonic to first order, on a structure that the potential relaxed and DFT didn't, at 300 K; a mean over directions", "mean linear thermal expansion: PET-OMAD, quasi-harmonic to first order, on a structure that the potential relaxed and DFT didn't; a mean over directions"], "in_general": "The potential, not DFT, relaxes the crystal, whose phonons are calculated with it pulled and pushed. Grüneisen's relation gives the expansion, at the volume of 0 K. A potential's phonons can change erratically with strain. Which axis expands most is often wrong. The potential gives the forces and stresses. Our own scripts relax the crystal and take its compliance and force constants by finite differences, phonopy interpolates those, and the scripts sum over the modes.", "caveats": ["In our test PET-OMAD ranked the axes rightly for only 11 of 22 crystals. It leaves out electrons, spins, defects, melting and other changes of phase, and any anharmonicity beyond the modes' shift with strain.", "This first-order formula was chosen here over the full quasi-harmonic one because it matched measured expansions better, and this crystal may have been among those compared."]}, "caution": "Some of these results are doubtful; see the notes after them.", "values": {"mean_linear_thermal_expansion_at_300_K_by_a_learned_potential_in_10⁻⁶/K": -1.8, "mean_linear_thermal_expansion_from_300_to_1000_K_by_a_learned_potential_in_10⁻⁶/K": -0.5, "mean_Grüneisen_parameter_at_300_K_by_a_learned_potential": -0.17, "thermal_pressure_coefficient_at_300_K_by_a_learned_potential_in_MPa/K": -0.32, "Reuss_bulk_modulus_at_300_K_by_a_learned_potential_in_GPa": "58.9 (and 57.5 at 0 K without vibrations)", "heat_capacity_at_constant_pressure_at_300_K_by_a_learned_potential_in_J/(K·mol_of_atoms)": 18.0, "thermal_expansion_along_a_at_300_K_by_a_learned_potential_in_10⁻⁶/K": 7.5, "thermal_expansion_along_b_at_300_K_by_a_learned_potential_in_10⁻⁶/K": -9.3, "thermal_expansion_along_c_at_300_K_by_a_learned_potential_in_10⁻⁶/K": -3.6}, "structure": {"cell": {"a": 12.607, "b": 9.075, "c": 9.159}, "sites": [["Al", "8d", 0.1195, 0.2503, 0.0346], ["W", "4c", 0, 0.524, 0.25], ["W", "8d", 0.1448, 0.103, 0.3805], ["O", "8d", 0.0209, 0.1815, 0.4263], ["O", "8d", 0.0642, 0.3651, 0.8817], ["O", "8d", 0.0961, 0.4099, 0.165], ["O", "8d", 0.1394, 0.0902, 0.9076], ["O", "8d", 0.1703, 0.1369, 0.193], ["O", "8d", 0.2444, 0.1818, 0.4922]], "relaxed_in": "r²SCAN", "starting_structure": "a calculated one from the Materials Project"}, "notes_on_the_results": {"notes": ["Thermal expansion, quasi-harmonic to first order, in the learned potential PET-OMAD, which learned PBEsol. The potential itself relaxed the crystal, to 15.70 Å³ per atom, and every value here is for that structure, which DFT didn't relax. The phonons are on a dense mesh, with the crystal pulled and pushed a little. The axes are those of its cell in Pbcn, with a = 12.74, b = 9.11 and c = 9.19 Å. The values along them are very unsure: the length of our pulls alone can part two equivalent directions by 10 × 10⁻⁶/K, as it did when hcp Zr was treated as orthorhombic. In our test PET-OMAD ranked the axes rightly for only 11 of 22 crystals. It leaves out electrons, spins, defects, melting and other changes of phase, and any anharmonicity beyond the modes' shift with strain.", "At 300 K the mean linear coefficient is −1.8 × 10⁻⁶/K: 7.5 along a, −9.3 along b and −3.6 along c. The mean coefficient is −4.0 at 100 K, −2.8 at 200 K, −1.1 at 400 K, −0.7 at 500 K, −0.2 at 700 K, 0.1 at 1000 K and 0.3 at 1300 K, and averages −0.5 from 300 to 1000 K. The modes and the stiffness are kept as at 0 K, so a real crystal's coefficient usually rises further when hot.", "At 300 K the coefficient is the mean Grüneisen parameter, −0.17, times the heat capacity, 1.89 J/(K cm³), over three times the bulk modulus, 59.4 GPa by Reuss's bound, all at the volume that zero-point motion gives at 0 K. The first two multiply to the thermal pressure coefficient, by which the pressure rises at fixed volume: −0.32 MPa/K.", "The lowest third of the modes, at 130 cm⁻¹ on average and with 55% of their kinetic energy on O, have a Grüneisen parameter of −0.94, and add −4.4 × 10⁻⁶/K to the mean coefficient. For the middle third (321 cm⁻¹, 83% on O) those are 0.16 and 0.7, and for the highest (784 cm⁻¹, 74% on O) 1.06 and 1.9.", "Modes with a negative Grüneisen parameter, which stiffen as the crystal swells, take 5.2 × 10⁻⁶/K from the mean coefficient, which is more than the rest adds. They lie at 78 cm⁻¹ on average, with 49% of their kinetic energy on O.", "If the cell were held, the thermal pressure would grow by 0.37 along a, −1.29 along b and −0.82 along c, in MPa/K. The compliances that turn that into strain, at the volume of 0 K, are S₁₁ = 11.8, S₂₂ = 9.15, S₃₃ = 9.30, S₁₂ = −1.28, S₁₃ = −1.82 and S₂₃ = −3.62 per TPa.", "Zero-point motion changes the static crystal's volume by +0.62%, and warming to 300 K by a further −0.26%. That takes the bulk modulus from the static crystal's 57.5 GPa to 58.9. The heat capacity at 300 K is 18.0 J/(K·mol of atoms) at constant volume, and 18.0 at constant pressure."], "on_the_method": {"caveats": ["The phonons are on a dense mesh, with the crystal pulled and pushed a little. The axes are those of its cell in Pbcn, with a = 12.74, b = 9.11 and c = 9.19 Å. The values along them are very unsure: the length of our pulls alone can part two equivalent directions by 10 × 10⁻⁶/K, as it did when hcp Zr was treated as orthorhombic."]}}, "run_times": {"this_calculation": ["The learned potential PET-OMAD, relaxation (68 atoms): 37 s on 4 vCPUs (AMD EPYC).", "The learned potential PET-OMAD, relaxation, and quasi-harmonic phonons in supercells (68-atom unit cell): 25 min on 16 vCPUs (AMD EPYC).", "Together these used 6.7 vCPU-hours."]}}